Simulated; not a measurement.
{"formula": "Li2ZnCl4", "space_group": "Fd-3m", "property": "band gap", "method": {"name": "HSE06, without phonons or spin–orbit coupling, but for the values that name the coupling", "program": "dft", "known_error": "In our tests on ten ionic halides to which it gave 4 to 6 eV, HSE06 was 1.1 to 2.6 eV narrower than the measured band gap."}, "values": {"band_gap_eV": 5.82, "gap_type": "direct", "valence_top_at": "Γ", "conduction_bottom_at": "Γ", "least_direct_gap_eV": 5.82, "band_gap_with_spin_orbit_eV": 5.79}, "structure": {"origin_choice": 2, "cell": {"a": 10.318}, "sites": [["Li", "16c", 0, 0, 0], ["Zn", "8b", 0.375, 0.375, 0.375], ["Cl", "32e", 0.247, 0.247, 0.247]], "relaxed_in": "r²SCAN", "starting_structure": "a measured one from the Crystallography Open Database"}, "ground_state": {"method": "r²SCAN", "program": "dft", "energy_above_hull_meV_per_atom": 0, "band_gap_eV": 4.95, "magnetic_order": "none"}, "notes_on_the_results": {"notes": ["The gap with spin–orbit coupling is HSE06's, less the 0.03 eV that the coupling takes from the gap in r²SCAN on this structure."]}, "run_times": {"this_property": ["HSE06 single point with band energies (14 atoms, 3×3×3 k-mesh, bands at 4 k-points): 16 s on 16 vCPUs (AMD EPYC).", "r²SCAN+SOC single point with band energies (14 atoms, 4×4×4 k-mesh, with a search for the band edges over many further k-points): 6 s on 16 vCPUs (AMD EPYC).", "Together these used 5.9 vCPU-minutes.", "Of these, the runs added for a study of the band edges with spin–orbit coupling (methods run: r²SCAN+SOC) used 96 vCPU-seconds.", "A calculation may also rest on runs that weren't added for it."]}}